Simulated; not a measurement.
{"formula": "BaSrGa4O8", "space_group": "P-31m", "property": "refractive index and optical absorption", "method": {"name": "r²SCAN by independent particles, moved to HSE06's gap, without excitons, local fields, phonons or spin–orbit coupling", "program": "dft", "known_error": "In our tests on 54 crystals with direct gaps over 1.2 eV, it missed the refractive index measured below the gap by 3% on average, while Abbe numbers were about a quarter too high, and absorption near the edge was often only half the measured."}, "notes": ["The remaining notes are on the crystal's structure and ground state.", "The gap in r²SCAN is typically 20 to 30% too narrow, by our tests."], "values": {"refractive_index_at_long_wavelengths": 1.77, "electronic_permittivity": 3.12, "refractive_index_at_589_nm": 1.79, "refractive_index_at_589_nm_by_polarisation": {"across c": 1.8, "along c": 1.78}, "birefringence_at_long_wavelengths": 0.015, "birefringence_at_589_nm": 0.017, "abbe_number": 42, "onset_of_direct_absorption_at_1_per_μm_eV": 4.66, "onset_above_band_gap_eV": 0.07, "onset_of_direct_absorption_at_10_per_μm_eV": 5.6, "direct_absorption_at_589_nm_per_μm": 0, "efficiency_of_an_ideal_solar_cell_0.5_μm_thick_by_direct_absorption_percent": 0.0}, "structure": {"cell": {"a": 5.382, "c": 8.126}, "sites": [["Ba", "1a", 0, 0, 0], ["Sr", "1b", 0, 0, 0.5], ["Ga", "4h", "1/3", "2/3", 0.2246], ["O", "2c", "1/3", "2/3", 0], ["O", "6k", 0.345, 0, 0.2909]], "relaxed_in": "r²SCAN", "starting_structure": "a calculated one from the Open Quantum Materials Database"}, "ground_state": {"method": "r²SCAN", "program": "dft", "energy_above_hull_meV_per_atom": 15, "magnetic_order": "none"}, "notes_on_the_results": {"notes": ["Every transition is moved up by 1.10 eV, which makes the least direct gap 4.60 eV, as in HSE06. That is also its band gap, to within 0.02 eV.", "The transition across r²SCAN's least direct gap, at Γ, is allowed: its Kane energy 2|p|²/m is 1.84 eV, as a mean over polarisations (2.8 across c and 0.00 along c). That is summed over the 2 transitions within about 0.03 eV of the lowest.", "Some polarisation reaches 1 per μm at 4.63 eV, and at 5.00 eV all of them do, a spread of 0.37 eV. By axis, it is first reached at 4.63 eV across c and 5.00 eV along c.", "Up to 12 eV, the mean ε₂, smoothed by 0.1 eV, has peaks of 3.1 at 8.1 eV and 2.8 at 10.9 eV.", "The onsets share the error of HSE06's gap. In our tests on crystals other than halides to which it gave 4 to 6 eV, HSE06 missed 14 measured band gaps by 0.4 eV on average, nearly always too narrow, and 28 edges of absorption by as much, either way.", "The remaining notes are on the crystal's structure and ground state.", "The crystal lies 15 meV per atom above another structure of this formula, one from OQMD in space group Imm2."]}, "run_times": {"this_property": ["HSE06 single point with band energies (14 atoms, 24 k-points, bands at 1 k-point): 15 s on 16 vCPUs (AMD EPYC).", "r²SCAN single point with independent-particle optics (14 atoms, 81 k-points, 114 bands, k·p interpolation between the k-points): 50 s on 4 vCPUs (AMD EPYC).", "r²SCAN single point with independent-particle optics (14 atoms, 81 k-points, 1 k-point for the optics, 36 empty bands): 15 s on 4 vCPUs (AMD EPYC).", "Together these used 8.3 vCPU-minutes."]}}